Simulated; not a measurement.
{"title": "CCl₄ breaking its C–Cl bond, on bare TiN(111), ending in Ti", "sort": "an etchant's dissociation", "process": "chemical etching, by neutral molecules or atoms in a vacuum, with no ions, light or solvent", "equation": "the surface + CCl₄(g) → CCl (on 3 Ti) + 3 Cl (each on 3 Ti)", "notation": "A star marks an atom that is bound to the rest of the solid, a dot a dangling bond, and (g) one molecule or atom in the gas.", "surface": "bare TiN(111), ending in Ti.", "molecules": ["CCl₄, carbon tetrachloride"], "series": [{"series": "A molecule breaks one of its bonds on a bare surface (the surface: bare TiN(111), ending in Ti)", "what_changes": "the etchant", "here": "CCl₄"}, {"series": "A molecule breaks one of its bonds on a bare surface (the etchant: CCl₄)", "what_changes": "the surface and its site", "here": "bare TiN(111), ending in Ti"}], "method": {"slab": "The slab was cut from the bulk crystal, with 7 atomic layers, of which 4 are Ti. The lowest 3 are held at the bulk's places. A held layer of O covers its back. For this record DFT relaxed all but the 48 held atoms of the slab's 96 (Ti₄₈N₃₆O₁₂), in a periodic cell of 10.35 by 10.35 Å at 120° (0.93 nm²) that is 27.5 Å high.", "dft": "Plane-wave PAW DFT, with a cutoff of 540 eV (around which the plane waves fade out), a 3×3 mesh of k-points shifted from Γ by 0.5 and 0.5 of a step, Gaussian smearing of 0.2 eV and a dipole correction. Each gas is one molecule in a box, at the same cutoff. Structures were converged on r²SCAN+rVV10's own forces, to 0.03 eV/Å unless a doubt says otherwise, by our optimiser, in which a learned potential only chooses the next point. Each energy is then a single point with a search for lower electronic states, magnetic ones included. The values in rev-vdW-DF2 and RPBE are such single points on r²SCAN+rVV10's structures, and not those methods' own minima or saddles. RPBE has no dispersion term, so can put a state that dispersion binds, as it does a large adsorbed molecule, far too high.", "search": "Paths were searched with the potential PET-MAD (PET-MAD-S 1.6, learned from r²SCAN without spin), with D3(BJ) added. From 2 choices of reacting atoms it relaxed 80 poses with the bonds half made, tried to climb from 2 of them to saddles, and drove the bonds from 10 other starts, and found 10 paths, repeats included. The choices were of these sorts: with only Cl drawn to Ti; with Cl drawn to Ti and C to Ti. One of the lowest paths was then tried in DFT. A lower path, or another reaction altogether, may exist. Any barrier between the gas and the path's start wasn't searched for in DFT. Beside those counts, a second search from 20 new starts, with another learned potential, offered DFT no further path. The lowest product was sought from poses of the whole gas, and then by 886 relaxations in another learned potential, with the fragments set down at random sites or as in like cases' products. DFT relaxed 1 of the forms that those searches gave. The times that are listed leave out those searches' runs on the potentials.", "zero_point_terms": "They are harmonic, from the vibrations of 9 atoms at and around the reacting bonds, with all the others held.", "warnings": "The optimiser's points go through the program's interface for dynamics, which can warn of a trajectory's energy whenever the search jumps to an unrelated structure. A real change of electronic state at a given structure shows against its single point, and is then listed as a doubt."}, "known_errors": ["This sort of step hasn't been checked against measurements. Where 17 saddles from the same search were set against experiments, mostly for small molecules on silicon and metals, r²SCAN+rVV10's energy from the gas was off by 0.38 eV on average (70% of their mean size), and too low in 16. In a related check of 14 measured bonds of H, O, Cl and I atoms to metals, r²SCAN+rVV10 overbound by a mean 12% (28% in the four with a halogen), where RPBE erred by 5%.", "In a random 44 steps with a whole barrier, a harder search from another seed moved that by a mean 0.04 eV (3%), and lowered no highest saddle by over 0.05 eV, but in two it found only a barrier 0.3 or 0.5 eV (5 or 48%) higher. Of eight with a partial or stray path, it lowered one by 1.05 eV (75% of those barriers' mean). Of 11 with no barrier, it gave a saddle in one. ", "Energies are electronic ones, extrapolated to no smearing, with no zero-point, thermal or entropy terms and no spin–orbit coupling. They hold for this slab and coverage, and the slab's size wasn't varied for this case."], "doubts": ["Some of these results are doubtful; see the notes after them."], "reacting_bonds": {"mechanism_searched": "One C–Cl bond parts. The halves were drawn towards open atoms of the surface, but are free to end anywhere, or to part further.", "site_and_mechanism": "with only Cl drawn to Ti", "bonds_to_break": ["Cl98–C97"], "pairs_that_the_search_drew_together": ["Ti73–Cl98"]}, "outcome": "No barrier was found along this path. DFT followed it downhill to the reacted state. It starts 0.26 eV below the reactants apart, with the gas's nearest atom 4.0 Å from one of the surface's. The lowest product found with the same fragments as the path's end is another form of CCl (on 3 Ti) + 3 Cl (each on 3 Ti). A separate search gave no usable product with just one of the gas's bonds parted.", "values": [{"quantity": "barrier from the path's start to its end", "definition": "No saddle was found, in r²SCAN+rVV10. The other methods didn't test that.", "eV": {"r²SCAN+rVV10": 0.0}}, {"quantity": "reaction energy", "definition": "The energy of the path's end less that of the reactants apart. It's negative where the step releases energy. The product is the minimum in which this path ends, and may not be the lowest.", "eV": {"r²SCAN+rVV10": -12.12, "rev-vdW-DF2": -11.72, "RPBE": -9.85}, "agreement": "The slab's 2 methods with dispersion agree on the sign, and span 0.40 eV, or 3% of r²SCAN+rVV10's value. RPBE, without dispersion, has the same sign as r²SCAN+rVV10.", "zero_point_term_to_add_eV": {"r²SCAN+rVV10": -0.02}}, {"quantity": "reaction energy to the lowest product found", "definition": "The energy of splitting into the same fragments, to the lowest product of a separate search over sites and conformers, which a learned potential proposed and DFT relaxed. No path to that product was calculated. This case's series take this value. In it C97 is bonded to Cl99, Ti75, Ti74 and Ti78; Cl98 is bonded to Ti76, Ti73 and Ti84; Cl100 is bonded to Ti82, Ti81 and Ti78; Cl101 is bonded to Ti77, Ti79 and Ti80.", "eV": {"r²SCAN+rVV10": -12.81, "rev-vdW-DF2": -12.48, "RPBE": -10.5}, "agreement": "The slab's 2 methods with dispersion agree on the sign, and span 0.33 eV, or 3% of r²SCAN+rVV10's value. RPBE, without dispersion, has the same sign as r²SCAN+rVV10."}], "notes": ["In rev-vdW-DF2 the atoms' moments differ much from r²SCAN+rVV10's in the path's end.", "In RPBE the atoms' moments differ much from r²SCAN+rVV10's in the path's end."], "states": {"about": "All of these are r²SCAN+rVV10's, unless a key names another method. An atom's number is its place in the cell, and a bonded neighbour is any atom within about 1.3 times the sum of the covalent radii, which at a saddle can be a mere contact. Energies count from the surface before the step, with any arriving gas far away. Atoms' moments are Hirshfeld's. Where a molecule has no bound empty level, its LUMO is a state of its box. A d band's centre is taken from 10 eV below the Fermi level to 5 eV above. The dipole is the whole cell's, and is positive where its positive end is on top.", "in_order": [{"state": "the surface before the step", "is": "a minimum", "bonded_neighbours_Å": {"Ti73": "N70 2.06, N72 2.06, N61 2.06"}, "bader_charges_e": {"Ti73": 1.04}, "moments_muB": {"cell": 9.29, "Ti73": 0.79}, "work_function_eV": 4.57, "d_band_centres_from_the_fermi_level_eV": {"Ti73": 0.89}, "cell's_moment_by_method_muB": {"r²SCAN+rVV10": 9.3, "rev-vdW-DF2": 7.4, "RPBE": 8.1}, "dipole_e_Å": 0.73}, {"state": "the arriving gas", "is": "a molecule of CCl₄", "lengths_Å": {"Cl98–C97": 1.77}, "bonded_neighbours_Å": {"C97": "Cl99 1.77, Cl100 1.77, Cl101 1.77, Cl98 1.77", "Cl98": "C97 1.77"}, "bader_charges_e": {"C97": 0.54, "Cl98": -0.13}, "homo_lumo_gap_eV": {"r²SCAN+rVV10": 5.31}}, {"state": "the path's start", "is": "no minimum, but the point from which DFT's free relaxation began, as the potential's search placed it", "energy_eV": -0.26, "lengths_Å": {"Cl98–C97": 1.78, "Ti73–Cl98": 4.01}}, {"state": "the path's end", "is": "a minimum", "energy_eV": -12.12, "lengths_Å": {"Cl98–C97": 3.2, "Ti73–Cl98": 2.59}, "bonded_neighbours_Å": {"Ti73": "N70 2.10, N72 2.14, N61 2.14, C97 2.12, Cl98 2.59", "C97": "Cl99 1.74, Ti82 2.08, Ti73 2.12, Ti83 2.13", "Cl98": "Ti76 2.43, Ti84 2.49, Ti73 2.59"}, "bader_charges_e": {"Ti73": 1.44, "C97": -1.02, "Cl98": -0.75, "sum over the atoms from the gas": -3.57}, "moments_muB": {"cell": 4.75, "Ti73": 0.2, "C97": -0.01, "Cl98": 0.07}, "work_function_eV": 4.61, "dipole_e_Å": 0.7, "other_bonds_since_the_reactants": "Ti73–C97, Ti76–Cl98, Ti78–Cl100, Ti79–Cl101, Ti80–Cl101, Ti81–Cl100, Ti82–C97, Ti82–Cl100 and 3 more formed, and C97–Cl100 and C97–Cl101 parted"}]}, "structures": {"about": "Positions in Å of the reacting groups and the atoms that hold them, with the vacuum along +z. The minima and saddles are r²SCAN+rVV10's. The slab is periodic in its plane, so two bonded atoms may be printed a cell apart.", "the path's start": "N61 -3.45 8.96 13.08; N70 -6.04 7.47 13.09; N72 -3.45 5.97 13.08; Ti73 -4.31 7.47 14.21; Ti76 -1.73 5.98 14.21; Ti78 -9.48 4.48 14.21; Ti79 -9.49 7.47 14.21; Ti80 -9.48 10.46 14.21; Ti81 -6.90 2.99 14.21; Ti82 -6.90 5.97 14.21; Ti83 -6.90 8.96 14.21; Ti84 -4.31 4.48 14.21; C97 -6.09 7.55 19.40; Cl98 -4.78 7.56 18.19; Cl99 -5.50 6.82 20.90; Cl100 -7.46 6.61 18.78; Cl101 -6.62 9.21 19.71", "the path's end": "N61 -3.46 8.97 13.07; N70 -6.03 7.48 13.01; N72 -3.45 5.95 13.06; Ti73 -4.36 7.45 14.29; Ti76 -1.72 5.98 14.22; Ti78 -9.50 4.50 14.19; Ti79 -9.53 7.50 14.20; Ti80 -9.49 10.46 14.22; Ti81 -6.88 2.98 14.19; Ti82 -6.88 6.01 14.20; Ti83 -6.89 8.91 14.29; Ti84 -4.26 4.46 14.20; C97 -6.08 7.39 15.54; Cl98 -3.32 5.85 16.04; Cl99 -6.09 7.37 17.28; Cl100 -7.76 4.47 15.98; Cl101 -8.79 9.01 16.04"}, "notes_on_the_results": {"doubts": ["This slab's lowest state is magnetic in r²SCAN+rVV10, and more weakly so in RPBE, which wasn't checked against a measurement.", "The program warned of the electronic state or energy of the lowest product (unconfirmed state).", "The program warned of the lowest product in RPBE (unconfirmed state).", "By the path's end, C97–Cl100 and C97–Cl101 parted too. The search didn't ask for that, and the energies include it.", "The program warned of the electronic state or energy of the surface before the step (unconfirmed state).", "The program warned of the electronic state or energy of the path's end (unconfirmed state)."]}, "run_times": ["search for the step's paths with the learned potential PET-MAD and D3(BJ) (101 atoms): 1,070 s on 16 vCPUs (AMD EPYC).", "starts for a second search with the learned potential PET-MAD and D3(BJ) (101 atoms): 327 s on 8 vCPUs (AMD EPYC).", "searches for saddles and their ends with a learned potential, and not DFT (101 atoms): 8 s on one shared H100.", "r²SCAN+rVV10 relaxation, with the learned potential PET-MAD choosing the steps, 2 runs (96 to 101 atoms): 938 to 1,897 s each on 32 vCPUs (Intel Xeon, Intel Xeon 6975P-C).", "r²SCAN+rVV10 single point, with a search for lower electronic states, 4 runs (96 to 101 atoms): 1,038 to 5,399 s each on 32 vCPUs (AMD EPYC, Intel Xeon, Intel Xeon 6975P-C).", "r²SCAN+rVV10 relaxation of a molecule in the DFT code, with the learned potential PET-MAD choosing the steps (5 atoms): 26 s on 8 vCPUs (AMD EPYC).", "r²SCAN+rVV10 single point of a molecule in the DFT code, with a search for lower electronic states (5 atoms): 29 s on 8 vCPUs (AMD EPYC).", "r²SCAN+rVV10 search for saddles and their ends in the DFT code, with the learned potential PET-MAD choosing the steps (101 atoms): 7,037 s on 32 vCPUs (Intel Xeon).", "rev-vdW-DF2 single point, with a search for lower electronic states, 3 runs (96 to 101 atoms): 322 to 891 s each on 32 vCPUs (AMD EPYC, Intel Xeon).", "RPBE single point, with a search for lower electronic states, 3 runs (96 to 101 atoms): 416 to 1,179 s each on 32 vCPUs (AMD EPYC, AMD EPYC 9755, Intel Xeon 6975P-C).", "rev-vdW-DF2 single point of a molecule in the DFT code, with a search for lower electronic states (5 atoms): 22 s on 8 vCPUs (AMD EPYC).", "RPBE single point of a molecule in the DFT code, with a search for lower electronic states (5 atoms): 11 s on 8 vCPUs (AMD EPYC).", "r²SCAN+rVV10 force constants by finite differences in the DFT code, 2 runs (96 to 101 atoms): 1,819 to 5,773 s each on 32 vCPUs (AMD EPYC 9755, Intel Xeon).", "r²SCAN+rVV10 force constants by finite differences in the DFT code (5 atoms): 99 s on 8 vCPUs (AMD EPYC)."]}